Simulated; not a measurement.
{"formula": "YIrCu4", "space_group": "F-43m", "property": "electric field gradients and quadrupole couplings", "method": {"name": "r²SCAN", "program": "dft", "known_error": "In our tests on 74 crystals, 83 quadrupole couplings of various elements lay typically 10% from the measured ones, and within 25% four times in five, though small ones can be far off."}, "notes": ["The gradients are for atoms at rest. Vzz is the tensor's principal value of largest size. A coupling is the size of eQVzz/h, for the isotope's tabulated quadrupole moment Q (Stone, IAEA, INDC(NDS)-0833, 2021).", "Spin–orbit coupling is left out, which can move the gradients at and beside Ir. In our tests it moved some heavy elements' by next to nothing, and Bi's in Bi₂Se₃ by over half."], "values": {"sites": {"Y": {"Vzz_1e21_V_per_m2": 0.0}, "Ir": {"Vzz_1e21_V_per_m2": 0.0}, "Cu": {"Vzz_1e21_V_per_m2": -0.75, "asymmetry": 0.0, "Vzz_axis": "along ⟨111⟩", "isotope": "63Cu", "quadrupole_coupling_size_MHz": 4.01, "highest_NQR_line_MHz": 2.0}}}, "structure": {"cell": {"a": 6.964}, "sites": [["Y", "4a", 0, 0, 0], ["Ir", "4c", 0.25, 0.25, 0.25], ["Cu", "16e", 0.6239, 0.6239, 0.6239]], "relaxed_in": "r²SCAN", "starting_structure": "a calculated one from the Alexandria database"}, "ground_state": {"method": "r²SCAN", "program": "dft", "energy_above_hull_meV_per_atom": 95, "magnetic_order": "none"}, "notes_on_the_results": {"notes": ["Among the atoms of Cu, Vzz lies along 4 different directions.", "By Löwdin's projections, Cu's d orbitals hold 9.74 electrons, and dxy + dx²−y² − (dxz + dyz)/2 − dz² is +0.02, with z along the axis of Vzz. These counts move charge from anions to cations, so they compare only between sites with like neighbours, and to about 0.03 electron. A positive imbalance makes Vzz more positive, but uneven p orbitals, which aren't counted, often outweigh it."]}, "run_times": {"this_property": ["r²SCAN single point with electric field gradients, 2 runs (6 atoms): 13 s (13×13×13 k-mesh) and 42 s (17×17×17 k-mesh) on 4 vCPUs (Intel Xeon).", "r²SCAN single point (6 atoms, 1,024 k-points): 25 s on 4 vCPUs (Intel Xeon).", "Together these used 5.3 vCPU-minutes."]}}